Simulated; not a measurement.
{"formula": "C7H6ClNO3S", "space_group": "P2_1/c", "property": "band gap", "method": {"name": "HSE06, without phonons or spin–orbit coupling, but for the values that name the coupling", "program": "dft", "known_error": ""}, "values": {"band_gap_eV": 2.93, "gap_type": "direct", "valence_top_at": "Γ", "conduction_bottom_at": "Γ", "least_direct_gap_eV": 2.93, "band_gap_with_spin_orbit_eV": 2.93}, "structure": {"cell": {"a": 12.009, "b": 5.458, "c": 14.33, "beta": 116.82}, "sites": [["C", "4e", 0.0503, 0.1176, 0.3738], ["C", "4e", 0.2657, 0.2608, 0.2817], ["C", "4e", 0.2696, 0.1583, 0.3717], ["C", "4e", 0.3273, 0.3514, 0.731], ["C", "4e", 0.3399, 0.5545, 0.9114], ["C", "4e", 0.3959, 0.5646, 0.771], ["C", "4e", 0.4033, 0.6662, 0.8622], ["H", "4e", 0.0156, 0.1165, 0.2891], ["H", "4e", 0.0766, 0.5641, 0.9079], ["H", "4e", 0.2136, 0.0712, 0.7516], ["H", "4e", 0.3206, 0.2282, 0.1595], ["H", "4e", 0.4422, 0.6518, 0.7302], ["H", "4e", 0.4561, 0.6687, 0.3958], ["O", "4e", 0.1427, 0.555, 0.368], ["O", "4e", 0.2894, 0.5706, 0.0478], ["O", "4e", 0.4158, 0.6543, 0.542], ["N", "4e", 0.3488, 0.6655, 0.0063], ["S", "4e", 0.1853, 0.1758, 0.9299], ["Cl", "4e", 0.0679, 0.7401, 0.098]], "relaxed_in": "r²SCAN+rVV10", "starting_structure": "a measured one from the Crystallography Open Database"}, "ground_state": {"method": "r²SCAN+rVV10", "program": "dft", "energy_above_hull_meV_per_atom": 473, "band_gap_eV": 1.94, "magnetic_order": "none"}, "notes_on_the_results": {"notes": ["Spin–orbit coupling doesn't change the gap in r²SCAN on this structure, and so is taken not to change HSE06's."]}, "run_times": {"this_property": ["HSE06 single point with band energies (76 atoms, 12 k-points, bands at 7 k-points): 48 s on 32 vCPUs (Intel Xeon).", "r²SCAN single point, 2 runs (76 atoms): 9 s (16 k-points) and 28 s (48 k-points) on 16 vCPUs (Intel Xeon).", "r²SCAN single point with band energies, 2 runs (76 atoms, 16 k-points): 19 s (bands at 21 k-points) and 35 s (bands at 47 k-points) on 16 vCPUs (Intel Xeon).", "r²SCAN+SOC single point with band energies (76 atoms, 16 k-points, with a search for the band edges over many further k-points): 47 s on 16 vCPUs (Intel Xeon).", "Together these used 62 vCPU-minutes.", "Of these, the runs added for a study of the band edges with spin–orbit coupling (methods run: r²SCAN, r²SCAN+SOC) used 37 vCPU-minutes.", "A calculation may also rest on runs that weren't added for it."]}}